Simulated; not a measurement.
{"material": "A free film of polar orthorhombic (Pca2₁) Hf0.5Zr0.5O2 with (111) faces, 5 layers of cations thick, at its crystal's own lattice, with 1 × (NH2⁻ added on the polarisation's positive face and H⁺ added on its negative one) in the cell", "series": ["A free film of polar orthorhombic (Pca2₁) Hf0.5Zr0.5O2 with (111) faces, 5 layers of cations thick, at its crystal's own lattice. What changes is what cancels the polarisation's bound charge.", "A free film of a compound in the phase polar orthorhombic (Pca2₁) with (111) faces, 5 layers of cations thick, at its crystal's own lattice, with 1 × (NH2⁻ added on the polarisation's positive face and H⁺ added on its negative one) in the cell. What changes is the compound."], "method": "Plane-wave PAW DFT in VASP 6.6.1, with static nuclei and a 600 eV cutoff, on a neutral periodic film of Zr10Hf10O40H3N with 14 Å of vacuum and a dipole correction. It was cut from the crystal's r²SCAN+rVV10 structure (indexed on a cell of 5.248, 5.039 and 5.061 Å at 90.0°, 90.2° and 90.0°), with a face of 7.142 × 7.275 Å at 60.9°. Hf and Zr fill alternate planes, which cross the film. Energies are on a 1×2 k-mesh that is shifted off Γ. Levels are on a 2×2 one with Γ, which can miss a band's edge, and so are HSE06's energies, as differences from r²SCAN+rVV10's. One-shot HSE06 is HSE06's energy and levels on r²SCAN+rVV10's orbitals, without self-consistency. There is no vibrational energy, substrate or electrode. The learned potential PET-MAD, with an electrostatic term of ours, relaxed 822 arrangements of a face on 1 cut of the crystal, with the inside held, and then 43 whole films. With its steps, r²SCAN+rVV10 relaxed 3 structures, and this is the lowest that keeps the phase. The others ended +0.03 and +0.27 eV from it. No larger cell was searched, and no other phase unless the film fell into it. Every atom was free, with no symmetry. The other functionals' values are single points on that structure and on its crystal's. By our own marks, a film keeps its phase if at most a twentieth of its middle layers' bonds break, as few are new, and as vectors they lie within 0.35 Å of the crystal's on average. A bond that moves by over 1.2 Å counts as broken.", "known_errors": ["We have no measured energy for this sort of ending.", "The crystals' ionisation energies in HSE06, one-shot or self-consistent, against 9 from photoemission on oxides and GaN: 7% off on average (our mark is 10%), and 3 are too large in size; the changes between them are 71% off (mark 50%), and 24 of 27 go the right way. This missed our marks.", "A search with twice the effort, from another seed, found a lower form, by over 0.02 J/m², in 3 of 34 films with an ending or moved ions that keep their phase. The largest gain was 0.09 J/m², or 8% of their mean surface energy.", "The records give the forms so found, but a film with no such start may have missed as much.", "With hydrogen on the faces, the levels depend on which of several nearly tied arrangements is lowest. In 33 of our first 94 watered films with several forms, those within 0.1 eV of each other differed by over 0.5 eV in the vacuum's step, and by up to 1.9 eV, or 30% of an ionisation energy.", "In PBEsol, Quantum ESPRESSO's energies for each area differ from VASP's by 1.1% on average, in 82 of our bare films.", "On average over the 306 of our bare Hf0.5Zr0.5O2 films that had both, one-shot HSE06 differs from self-consistent HSE06 by 0.2% in the energy for each area, +0.05 eV (+0.6%) in the ionisation energy and +0.13 eV (+2.4%) in the gap."], "thickness_at_the_crystal's_density_nm": 1.47, "r²SCAN+rVV10_phase": "Of the 53 bonds that its middle has as cut, it has broken 0, and it has made 0 new. As vectors they lie 0.03 Å from the crystal's. The coordination there is 6.8. So it keeps its phase.", "energies": {"about": "The film's energy over that of its crystal and the gases, for the area of its two faces, so it's their mean. The cell takes up 1 NH3, as free molecules at 0 K.", "surface_energy_J_per_m2": {"r²SCAN+rVV10": 1.306, "r²SCAN": 1.098, "PBEsol": 1.038, "LDA": 1.205, "one-shot HSE06": 1.024, "spread_as_percent_of_the_main_value": 22}, "the_compound's_usual_phase": "monoclinic (P2₁/c)", "the_film's_energy_over_that_phase's_crystal_and_the_gases_meV_per_cation": {"r²SCAN+rVV10": 408.5, "r²SCAN": 365.7, "PBEsol": 349.2, "LDA": 384.7, "one-shot HSE06": 356.3}, "its_own_crystal's_part_of_that_meV_per_cation": {"r²SCAN+rVV10": 38.7, "r²SCAN": 54.6, "PBEsol": 55.2, "LDA": 43.3, "one-shot HSE06": 66.1}, "energy_of_the_change_from_the_bare_film_eV": {"for": "each pair of charges", "r²SCAN+rVV10": -2.022, "r²SCAN": -1.788, "PBEsol": -1.77, "LDA": -2.182, "one-shot HSE06": -1.536, "methods_agree_on_the_sign": "yes"}}, "r²SCAN+rVV10_stress": {"about": "The film's stress beyond its crystal's, as the mean of its two faces. It's positive where a face would shrink, and x is along the cell's first axis.", "surface_stress_N_per_m": {"xx": 5.32, "yy": 2.62, "xy": 0.1}}, "r²SCAN+rVV10_polarisation": {"the_crystal's_bound_charge_by_formal_charges": "0.87 e on each face of the cell (31 μC/cm²), positive on the bottom", "opposite_charge_of_the_moved_ions_e": 1, "cations'_mean_shift_against_the_anions_along_x_y_and_the_normal_A": {"in_the_crystal": [0.204, -0.127, -0.16], "in_the_film's_middle": [0.205, -0.135, -0.178]}, "about_that_shift": "The film's is the crystal's, plus the mean change in each middle cation's offset from the centre of the 8 anions that are its nearest in the unstrained crystal. ", "that_shift_in_the_middle_along_the_crystal's_as_percent_of_it": 105}, "levels_eV": {"the_top's_vacuum_over_the_bottom's": {"r²SCAN+rVV10": -0.21, "r²SCAN": -0.21, "PBEsol": -0.17, "LDA": -0.15}, "about_the_edges": "Against the vacuum beside each face. The film's own edges are its last filled and first empty levels, wherever in the film they lie. The crystal's edges are those of the bulk, placed by the mean potential at the middle layers' cations, so they leave out surface states and confinement.", "the_film's_own_edges": {"r²SCAN+rVV10": {"top": {"ionisation_energy": 5.89, "electron_affinity": 1.88}, "bottom": {"ionisation_energy": 6.1, "electron_affinity": 2.09}, "gap": 4.01}, "one-shot HSE06": {"top": {"ionisation_energy": 6.59, "electron_affinity": 1.4}, "bottom": {"ionisation_energy": 6.8, "electron_affinity": 1.62}, "gap": 5.18}}, "the_crystal's_edges": {"r²SCAN+rVV10": {"top": {"ionisation_energy": 6.42, "electron_affinity": 1.87}, "bottom": {"ionisation_energy": 6.63, "electron_affinity": 2.08}, "gap": 4.55}, "one-shot HSE06": {"top": {"ionisation_energy": 7.17, "electron_affinity": 1.39}, "bottom": {"ionisation_energy": 7.38, "electron_affinity": 1.6}, "gap": 5.78}}, "change_in_the_crystal's_ionisation_energy_from_the_bare_film_as_the_faces'_mean": {"r²SCAN+rVV10": -0.79, "one-shot HSE06": -0.79, "methods_agree_on_the_sign": "yes"}}, "r²SCAN+rVV10_structure": {"about": "Coordinations are Hoppe's effective ones, with their weighted bond lengths. An anion's charge is Bader's, with its hydrogens'. A face's anions are those down to 1.2 Å under its outer layer of cations.", "space_group_within_0.05_A": "P1", "its_cut_leaves_two_like_faces": false, "the_crystal": {"coordination": 6.8, "bond_A": 2.139, "bader_charge_e": 2.67, "anions": ["4 O on 3 cations at 2.11 Å, -1.33 e", "4 O on 4 cations at 2.18 Å, -1.35 e"]}, "layers_of_cations_from_the_top": {"coordination": [5.9, 6.8, 6.8, 6.7, 6.0], "bond_A": [2.119, 2.139, 2.14, 2.139, 2.146], "bader_charge_e": [2.65, 2.68, 2.67, 2.67, 2.63]}, "spacings_between_them_A": [2.936, 2.949, 2.94, 2.966], "their_changes_from_the_crystal's_percent": [-0.4, 0.0, -0.3, 0.6], "each_face's_anions_and_any_foreign_ones_inside": {"top": ["1 O on 2 cations at 2.00 Å, -1.27 e", "4 O on 3 cations at 2.15 Å, -1.34 e", "2 O on 4 cations at 2.18 Å, -1.33 e", "1 OH on 2 cations at 2.20 Å, -0.71 e"], "bottom": ["1 NH2 on 2 cations at 2.32 Å, -0.61 e", "1 O on 2 cations at 2.02 Å, -1.27 e", "4 O on 3 cations at 2.18 Å, -1.33 e", "2 O on 4 cations at 2.19 Å, -1.35 e"]}, "cell_A": [[7.142, 0.0, 0.0], [3.541, 6.355, 0.0], [0.0, 0.0, 30.0]], "fractional_positions": {"H": "0.2869 0.3150 0.7673; 0.5126 0.5885 0.2369; 0.3765 0.8446 0.2327", "O": "0.2444 0.2688 0.7411; 0.7373 0.9739 0.7291; 0.3098 0.8651 0.7219; 0.7970 0.3371 0.7199; 0.1392 0.6467 0.7053; 0.6727 0.6877 0.6796; 0.1328 0.1848 0.6681; 0.5066 0.2761 0.6662; 0.9299 0.9576 0.6407; 0.3994 0.6558 0.6304; 0.9885 0.5460 0.6268; 0.4766 0.9950 0.6224; 0.8003 0.3427 0.6052; 0.3322 0.3643 0.5810; 0.7955 0.8631 0.5709; 0.1757 0.9542 0.5674; 0.5844 0.6408 0.5419; 0.0521 0.3474 0.5328; 0.6494 0.2282 0.5294; 0.1359 0.6788 0.5238; 0.4588 0.0261 0.5077; 0.9932 0.0464 0.4831; 0.4540 0.5418 0.4723; 0.8267 0.6432 0.4686; 0.2420 0.3212 0.4436; 0.7069 0.0359 0.4356; 0.3143 0.9099 0.4316; 0.7965 0.3624 0.4253; 0.1152 0.7099 0.4125; 0.6541 0.7288 0.3827; 0.1115 0.2256 0.3735; 0.4863 0.3270 0.3695; 0.8851 0.0095 0.3486; 0.3420 0.7396 0.3420; 0.9801 0.5890 0.3318; 0.4493 0.0482 0.3273; 0.7571 0.4119 0.3042; 0.3186 0.3972 0.2804; 0.7764 0.8997 0.2757; 0.0775 0.0574 0.2753", "Hf": "0.9838 0.0007 0.7037; 0.9872 0.4729 0.6960; 0.6659 0.6778 0.6042; 0.6496 0.1666 0.6024; 0.3264 0.3565 0.5065; 0.3141 0.8451 0.5027; 0.9867 0.0382 0.4088; 0.9723 0.5312 0.4043; 0.6443 0.7327 0.3099; 0.6378 0.2006 0.3067", "Zr": "0.4765 0.0192 0.6963; 0.4729 0.5492 0.6948; 0.1453 0.2149 0.5983; 0.1323 0.7071 0.5945; 0.8023 0.9009 0.5003; 0.7923 0.3891 0.4967; 0.4596 0.5840 0.4021; 0.4531 0.0731 0.3990; 0.1250 0.2727 0.3060; 0.1276 0.7688 0.2961", "N": "0.4332 0.7236 0.2548"}}, "run_times": ["a crystal's r²SCAN+rVV10 relaxation in VASP, with steps from PET-MAD, 2 runs (12 atoms): 255 to 281 s each on 16 vCPUs (AMD EPYC, Intel Xeon).", "a search of the faces with the learned potential PET-MAD, 5 runs (60 to 64 atoms): 336 to 626 s each on 16 vCPUs (AMD EPYC, Intel Xeon).", "a film's r²SCAN+rVV10 relaxation in VASP, with steps from PET-MAD, 6 runs (60 to 64 atoms): 637 to 1,267 s each on 16 vCPUs (AMD EPYC).", "relaxations with the learned potential PET-MAD, 2 runs (60 to 64 atoms): 46 to 122 s each on 8 vCPUs (Intel Xeon).", "a film's single points in VASP, in r²SCAN+rVV10, r²SCAN, PBEsol and the LDA, with Bader's charges by critic2, 2 runs (60 to 64 atoms): 1,193 to 1,534 s each on 16 vCPUs (AMD EPYC).", "a film's one-shot HSE06 single point in VASP, after one in r²SCAN+rVV10, 2 runs (60 to 64 atoms): 1,183 to 1,390 s each on 16 vCPUs (AMD EPYC, Intel Xeon).", "a crystal's single points in VASP, in r²SCAN+rVV10, r²SCAN, PBEsol and the LDA, with Bader's charges by critic2 (12 atoms): 248 s on 8 vCPUs (AMD EPYC).", "a crystal's one-shot HSE06 single point in VASP, after one in r²SCAN+rVV10, 3 runs (12 atoms): 174 to 248 s each on 8 vCPUs (AMD EPYC).", "a crystal's single points in VASP, in r²SCAN+rVV10, r²SCAN, PBEsol and the LDA, with Bader's charges by critic2, 2 runs (12 atoms): 169 to 322 s each on 16 vCPUs (AMD EPYC).", "a molecule's r²SCAN+rVV10 relaxation in VASP, and its single points in the other functionals (4 atoms): 344 s on 16 vCPUs (Intel Xeon)."]}